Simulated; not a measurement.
{"material": "amorphous Zn₇₈In₁₄Sn₈ oxide", "family": "amorphous oxide semiconductors", "design": {"base": "Zn", "second": "In", "second_percent": 14, "third": "Sn", "third_percent": 8, "fourth": null, "fourth_percent": 0}, "nominal_atomic_percent": {"In": 6.51, "O": 53.49, "Sn": 3.72, "Zn": 36.28}, "method": "One cell of this glass, which learned potentials quenched from the melt and DFT then relaxed. One cell's values scatter about the glass's. Springs kept the hot anions from pairing. So fast a quench leaves more disorder than a real glass has, and the composition may really crystallise or unmix. VASP then calculated the cells in r²SCAN+rVV10 at one k-point, without spin. A cell counts as relaxed if no force is over 0.15 eV/Å. A learned potential proposes how the ions follow a strain or a field, and directions in which it slides are pinned. That can leave one cell's modulus a fifth too high. The moduli are Voigt's averages, an upper bound. Neighbours are counted within 1.32 times the cation's usual distance to its three nearest anions, and their means are over the cations. The mean bond length averages each kind of bond's median. The formation energy is from the elements' crystals and molecules, whose runs had their own cutoff and k-meshes, with no correction. The electrons' responses are plain r²SCAN's. ε∞ is from our DFT code, by perturbation theory on a 3×3×3 mesh, with the cells as VASP had relaxed them. The ions' part of κ is VASP's, with Born charges from a finite field at one k-point. The spectrum is VASP's, of independent electrons on a 3×3×3 mesh, with the empty bands raised by HSE06's shift. Tauc's line is fitted where α is 30,000 to 200,000 per cm, and no gap is given where it ends well below the cells' lowest transitions. The index is at 633 nm, from our DFT code's ε∞, with that spectrum's dispersion.", "check_against_measurements": {"summary": "Against measurements on dense films and bulk glasses of oxides and oxynitrides, this method's mean error, and its root-mean-square error in a change, were: density 1% low and 5% (45 cases); Young's modulus 18% low and 21% (29 cases); index 1% high and 3% (34 cases); dielectric constant κ 3% low and 37% (76 cases); Tauc gap 13% low and 23% (31 cases, and 1 with no value). Over amorphous materials of all sorts, they were 1% high and 2% for 50 bond lengths, and 1% high and 13% for 53 coordination numbers. No formation energy or thermal conductivity was compared. Those cases had ε∞ from VASP's finite field at one k-point, so the index and κ with our DFT code's ε∞ haven't been compared with measurements.", "properties": {"density": {"bar": "met", "least_change_taken_as_resolved": "12%"}, "Young's modulus": {"bar": "missed, with an error in a change of 21% (23% among films), against a bar of 11% and 64% for predicting no change", "least_change_taken_as_resolved": "26%"}, "refractive index": {"bar": "missed, with an error in a change of 4.1% among films, against a bar of 3.5% and 19% for predicting no change", "least_change_taken_as_resolved": "7%"}, "dielectric constant κ": {"bar": "missed, with an error in a change of 37% (45% among films), against a bar of 15% and 90% for predicting no change", "least_change_taken_as_resolved": "57%"}, "mean bond length": {"bar": "missed, with an error in a change of 2.7% among films, against a bar of 2% and 22% for predicting no change", "least_change_taken_as_resolved": "4%"}, "mean coordination number": {"bar": "missed, with an error in a change of 13% (15% among films), against a bar of 10% and 69% for predicting no change", "least_change_taken_as_resolved": "17%"}}}, "atoms_in_the_cell": {"In": 6, "O": 53, "Sn": 4, "Zn": 36}, "density_g_per_cm3": 5.79, "youngs_modulus_gpa": 90.169, "mean_coordination": 4.435, "mean_bond_length_angstrom": 2.023, "formation_energy_ev_per_atom": -1.587, "static_dielectric_constant": 13.159, "refractive_index": 2.162, "bulk_modulus_gpa": 96.203, "shear_modulus_gpa": 33.551, "electronic_dielectric_constant": 4.322, "hse06_gap_between_levels_at_gamma_ev": 2.215, "failures": [], "structure_from_the_learned_potential": {"cubic_cell_side_angstrom": 10.79, "positions_angstrom": {"In": [[7.819, 10.352, 2.179], [1.325, 6.283, 5.533], [9.076, 6.458, 6.804], [8.64, 5.929, 3.675], [0.807, 9.449, 6.986], [0.723, 7.056, 9.623]], "O": [[10.043, 2.63, 4.442], [5.45, 0.656, 7.924], [0.159, 4.904, 10.322], [8.923, 4.362, 7.406], [4.58, 3.597, 4.428], [7.538, 1.737, 6.078], [9.773, 10.463, 1.155], [1.934, 8.282, 5.703], [5.062, 5.109, 10.284], [7.275, 9.718, 6.209], [3.034, 5.616, 6.556], [9.877, 5.115, 2.219], [4.448, 8.587, 7.219], [9.335, 10.305, 3.81], [2.145, 2.386, 4.197], [9.542, 8.095, 9.914], [10.185, 5.547, 5.198], [5.78, 2.315, 10.008], [3.092, 4.389, 1.415], [2.398, 0.3, 7.181], [0.426, 0.888, 9.79], [5.907, 4.349, 7.493], [0.849, 3.333, 7.418], [1.136, 9.091, 9.015], [2.842, 3.074, 9.792], [7.66, 4.183, 4.573], [0.242, 6.255, 7.698], [6.82, 0.21, 0.433], [10.554, 7.773, 3.114], [7.235, 7.104, 7.853], [7.909, 7.232, 5.091], [7.821, 5.761, 10.541], [6.577, 6.001, 2.747], [8.826, 2.709, 0.349], [8.441, 10.542, 8.802], [3.992, 1.47, 1.67], [1.777, 10.058, 1.381], [2.672, 6.129, 9.177], [7.641, 8.267, 1.981], [1.576, 5.243, 3.653], [1.303, 10.69, 3.866], [5.489, 9.877, 2.528], [5.071, 7.858, 4.638], [0.862, 2.472, 1.693], [10.532, 0.518, 6.653], [5.947, 3.557, 1.647], [4.435, 7.443, 1.362], [7.066, 1.381, 2.971], [3.745, 9.947, 10.203], [1.69, 7.132, 0.747], [9.702, 8.557, 6.787], [4.404, 0.304, 4.994], [3.648, 2.923, 7.04]], "Sn": [[3.034, 1.589, 5.742], [0.174, 9.603, 2.607], [5.76, 7.878, 2.78], [4.374, 3.188, 0.363]], "Zn": [[2.996, 8.626, 0.991], [6.063, 0.393, 6.093], [6.773, 0.572, 9.352], [1.914, 10.543, 10.206], [8.62, 0.369, 6.961], [10.283, 3.724, 6.006], [2.163, 1.156, 2.483], [3.441, 6.055, 0.234], [10.288, 1.581, 0.622], [8.754, 8.989, 5.079], [0.242, 3.705, 3.136], [5.166, 0.945, 3.242], [8.342, 7.493, 0.419], [8.298, 8.674, 8.307], [3.473, 7.104, 7.786], [1.497, 3.705, 0.296], [4.527, 4.52, 6.09], [7.382, 3.644, 6.492], [5.123, 2.617, 8.245], [0.825, 1.528, 8.037], [8.141, 2.277, 4.236], [4.037, 10.168, 8.283], [10.469, 4.463, 8.555], [4.928, 10.671, 0.74], [3.696, 8.996, 5.352], [0.753, 6.357, 2.235], [2.516, 4.299, 8.183], [10.026, 10.023, 9.936], [9.221, 4.551, 0.446], [10.709, 0.877, 4.739], [6.275, 7.972, 6.252], [7.132, 2.174, 0.939], [6.525, 5.564, 8.929], [3.065, 4.058, 3.363], [6.332, 5.37, 0.928], [6.077, 4.204, 3.487]]}}, "structure_relaxed_by_dft": {"cubic_cell_side_angstrom": 10.778, "positions_angstrom": {"In": [[7.817, 10.335, 2.181], [1.318, 6.287, 5.511], [9.066, 6.453, 6.8], [8.631, 5.927, 3.669], [0.799, 9.446, 6.978], [0.728, 7.052, 9.601]], "O": [[10.033, 2.624, 4.429], [5.443, 0.651, 7.915], [0.166, 4.908, 10.315], [8.908, 4.359, 7.406], [4.573, 3.559, 4.43], [7.514, 1.744, 6.07], [9.763, 10.446, 1.158], [1.93, 8.278, 5.699], [5.061, 5.094, 10.274], [7.264, 9.712, 6.194], [3.019, 5.615, 6.532], [9.861, 5.109, 2.214], [4.449, 8.582, 7.207], [9.331, 10.296, 3.808], [2.116, 2.385, 4.201], [9.544, 8.088, 9.898], [10.171, 5.535, 5.193], [5.779, 2.306, 9.998], [3.09, 4.385, 1.414], [2.394, 0.294, 7.174], [0.425, 0.886, 9.784], [5.888, 4.35, 7.482], [0.851, 3.333, 7.408], [1.171, 9.075, 8.999], [2.834, 3.049, 9.787], [7.653, 4.189, 4.568], [0.241, 6.248, 7.686], [6.823, 0.19, 0.436], [10.554, 7.751, 3.125], [7.226, 7.098, 7.846], [7.899, 7.228, 5.083], [7.819, 5.756, 10.527], [6.564, 5.991, 2.75], [8.816, 2.697, 0.308], [8.44, 10.543, 8.794], [3.99, 1.469, 1.67], [1.771, 10.057, 1.381], [2.673, 6.118, 9.163], [7.645, 8.25, 1.995], [1.581, 5.242, 3.645], [1.318, 10.658, 3.878], [5.494, 9.866, 2.545], [5.043, 7.836, 4.63], [0.862, 2.463, 1.702], [10.518, 0.524, 6.648], [5.945, 3.547, 1.644], [4.433, 7.443, 1.354], [7.066, 1.377, 2.967], [3.744, 9.934, 10.204], [1.679, 7.141, 0.739], [9.688, 8.552, 6.78], [4.386, 0.309, 4.987], [3.635, 2.919, 7.039]], "Sn": [[3.019, 1.592, 5.74], [0.179, 9.586, 2.613], [5.752, 7.866, 2.783], [4.372, 3.184, 0.359]], "Zn": [[2.99, 8.62, 0.977], [6.047, 0.394, 6.079], [6.772, 0.577, 9.344], [1.915, 10.542, 10.194], [8.607, 0.385, 6.947], [10.275, 3.713, 5.998], [2.168, 1.141, 2.482], [3.443, 6.056, 0.231], [10.278, 1.578, 0.633], [8.743, 8.985, 5.073], [0.25, 3.703, 3.139], [5.16, 0.961, 3.244], [8.357, 7.481, 0.429], [8.272, 8.68, 8.296], [3.451, 7.103, 7.756], [1.492, 3.702, 0.302], [4.511, 4.518, 6.084], [7.368, 3.65, 6.486], [5.123, 2.608, 8.227], [0.829, 1.53, 8.034], [8.136, 2.281, 4.228], [4.028, 10.155, 8.277], [10.448, 4.451, 8.554], [4.93, 10.647, 0.752], [3.688, 9.011, 5.338], [0.754, 6.338, 2.215], [2.514, 4.3, 8.18], [10.016, 10.015, 9.931], [9.21, 4.542, 0.441], [10.708, 0.875, 4.734], [6.254, 7.96, 6.242], [7.131, 2.163, 0.935], [6.507, 5.569, 8.92], [3.062, 4.048, 3.362], [6.334, 5.364, 0.931], [6.064, 4.189, 3.481]]}}, "run_times": ["r²SCAN response to a field in our DFT code, 4 runs (99 to 103 atoms): 27 to 34 s each on one H100."]}